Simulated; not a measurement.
{"formula": "PdNF", "space_group": "P-1", "property": "relaxed structure and formation energy", "method": {"name": "r²SCAN+rVV10", "program": "dft", "known_error": "On layered crystals in our tests, it missed measured formation enthalpies by 0.08 eV per atom and volumes by 1.9% on average; but in 131 F-rich crystals, r²SCAN+rVV10, mostly without a U, made every volume smaller than the measured one, by 6% on average. Its competing phases and elements may have used any of our builds. Put on one zero, their energies agreed within 0.13 meV per atom in nine of ten, but about one magnetic run in fifty ended in another state."}, "notes": ["A learned potential took the relaxation's first steps, and DFT finished it. No distortion of lower symmetry was looked for, except any that an order of spins or orbitals brings, so the crystal may be unstable against one.", "The hull is built from a list of measured and predicted phases of these elements, in the same method. Most of those were relaxed by a learned potential and then loosely by DFT, which in a few left the potential's cell as it was.", "In our tests the cohesive energies of 22 transition metals missed by 0.4 eV per atom on average, and a compound carries its elements' errors in proportion.", "The states at the Fermi level are averaged over about 0.1 eV.", "The formation energy is relative to fcc Pd (ferromagnetic in r²SCAN+rVV10, unlike the real metal; the moments lower that metal by about 10 meV per Pd atom), N₂ molecules and F₂ molecules.", "Our list of phases has no other structure of this formula, so none was compared."], "structure": {"cell": {"a": 3.085, "b": 5.086, "c": 5.495, "alpha": 83.25, "beta": 75.62, "gamma": 78.21}, "sites": [["Pd", "2i", 0.2125, 0.2888, 0.099], ["N", "2i", 0.0389, 0.4538, 0.4086], ["F", "2i", 0.419, 0.1053, 0.7792]], "relaxed_in": "r²SCAN+rVV10", "before_relaxation": {"source": "a calculated one from the Alexandria database", "space_group": "P-1", "cell": {"a": 3.246, "b": 5.185, "c": 5.657, "alpha": 85.2, "beta": 76.87, "gamma": 77.42}, "sites": [["Pd", "2i", 0.2188, 0.2943, 0.0989], ["N", "2i", 0.0435, 0.4584, 0.4064], ["F", "2i", 0.4148, 0.101, 0.7867]]}}, "values": {"formation_energy_eV_per_atom": -0.618, "energy_above_hull_meV_per_atom": 111, "cohesive_energy_eV_per_atom": 3.99, "band_gap_eV": 0.0, "states_at_fermi_level_per_eV_per_atom": 0.29, "unenhanced_sommerfeld_coefficient_mJ_per_K2_per_mol_of_atoms": 0.68, "density_g_per_cm3": 5.68, "volume_Å3_per_atom": 13.6, "magnetic_order": "none", "dimensions_of_bonding": 3, "is_polar": false, "nearest_neighbours_Å": {"N–N": 1.11, "Pd–N": 1.89, "Pd–F": 1.99}, "neighbours": {"Pd": "1 N at 1.89 Å, 2 F at 1.99 and 2.21 Å and 4 Pd (1 at 2.55, 1 at 3.00 and 2 at 3.09 Å)", "N": "1 N at 1.11 Å and 1 Pd at 1.89 Å (N–N–Pd 176°)", "F": "2 Pd at 1.99 and 2.21 Å (102° apart)"}, "lowest_mixture_of_other_formulas": [{"formula": "PdF2", "space_group": "Pa-3", "share_of_atoms": 0.5, "formation_energy_eV_per_atom": -1.429, "structure_is_from": "the Materials Project"}, {"formula": "N2", "space_group": "P4_2/mnm", "share_of_atoms": 0.333, "formation_energy_eV_per_atom": -0.047, "structure_is_from": "the Materials Project"}, {"formula": "Pd", "share_of_atoms": 0.167}], "energy_above_that_mixture_meV_per_atom": 111}, "notes_on_the_results": {"notes": ["Through its 1 N and 2 F, Pd shares an edge with 1 Pd.", "The PdF₂ in the mixture lies 18 meV per atom below its usual form, which is in space group P4_2/mnm (COD 2310524).", "No lower state came from starting with parallel or opposed spins. The first, coarse run had moments, which died in the relaxation.", "It has no gap, as the valence and conduction bands overlap, by at least 0.26 eV."]}, "run_times": {"relaxation_and_ground_state": ["The learned potential PET-MAD, first guess at the structure, which DFT may not use (6 atoms): 11 s on 4 vCPUs (AMD EPYC).", "r²SCAN+rVV10 single point, 2 runs (6 atoms): 12 s (120 k-points, spin-polarised) and 15 s (432 k-points, light settings) on 4 vCPUs (AMD EPYC).", "r²SCAN+rVV10 single point, 10 runs: from 6 s (6 atoms, 480 k-points, light settings) to 12 s (6 atoms, 1,120 k-points) on 16 vCPUs (AMD EPYC), summing to 86 s.", "r²SCAN+rVV10 relaxation, 2 runs (6 atoms, 480 k-points, spin-polarised, 12 steps): 37 to 42 s each on 16 vCPUs (AMD EPYC).", "r²SCAN+rVV10 single point with band energies, 4 runs (6 atoms, 624 k-points): from 8 s (bands at 67 k-points) to 19 s (bands at 2,658 k-points) on 16 vCPUs (AMD EPYC), summing to 59 s.", "Together these used 62 vCPU-minutes."]}}